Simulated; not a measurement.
{"formula": "WC", "space_group": "P-6m2", "property": "relaxed structure and ground state", "method": {"name": "AM05", "program": "VASP 6.6.1", "in_general": "The crystal is relaxed with density functional theory in VASP, a plane-wave PAW code, using AM05, a GGA functional, with spin. DFT starts from a learned potential's guess (PET-MAD or PET-OMat) where that lies near the starting structure, and from the starting structure too where the guess goes far. A few collinear magnetic orders are tried wherever a moment survives, and the relaxation keeps the starting symmetry unless such an order lowers it. All this is at 0 K, for perfectly ordered crystals, without zero-point energy, spin–orbit coupling, a Hubbard U or long-range dispersion forces. VASP gives the energies, forces and stresses, and our own optimiser moves the atoms and the cell, with the stress corrected for the finite cutoff."}, "values": {"volume_Å3_per_atom": 10.23, "density_g_per_cm3": 15.89, "band_gap_eV": 0.0, "magnetic_order": "none"}, "structure": {"cell": {"a": 2.893, "c": 2.823}, "sites": [["W", "1a", 0, 0, 0], ["C", "1d", "1/3", "2/3", 0.5]], "relaxed_in": "AM05", "starting_structure": "a measured one from the Crystallography Open Database", "before_relaxation": {"space_group": "P-6m2", "cell": {"a": 2.906, "c": 2.838}, "sites": [["W", "1a", 0, 0, 0], ["C", "1d", "1/3", "2/3", 0.5]]}}, "measured": ["Measured at 300 K: a = 2.906 Å and c = 2.838 Å (Litasov et al., Journal of Applied Physics, 2010; COD 1501516). The relaxed volume is 1.4% smaller."], "notes_on_the_results": {"notes": ["Relaxed WC: space group P-6m2, 2 atoms in the primitive cell, 10.23 Å³ per atom, 15.89 g/cm³", "Neighbours: W has 6 C at 2.19 Å and 8 W (2 at 2.82 and 6 at 2.89 Å) [WC₆ trigonal prism]. C has 6 W at 2.19 Å.", "Elemental C couldn't be calculated in AM05, so there is no formation energy.", "Magnetism: no moments. No lower state came from starting with parallel spins.", "Band gap (AM05): none, so it is a metal. Its electrons could fill whole bands, but these overlap the next by at least 1.26 eV. The density of states at the Fermi level, averaged over about 0.1 eV, is 0.15 per eV per atom."]}, "run_times": {"this_calculation": ["VASP, AM05 single point, 3 runs (2 atoms, light settings): from 8 s (2,366 k-points) to 14 s (2,366 k-points, spin-polarised) on 16 vCPUs (AMD EPYC), summing to 36 s.", "The learned potential PET-OMat, finite-difference Hessian to precondition DFT's relaxation, 2 runs (2 atoms): 9 to 10 s each on 4 vCPUs (AMD EPYC).", "VASP, AM05 relaxation, 2 runs (2 atoms): 20 s (6,156 k-points, 2 steps) and 30 s (14×14×14 k-mesh, 3 steps) on 16 vCPUs (AMD EPYC).", "VASP, AM05 single point with band energies (2 atoms, 14×14×14 k-mesh, bands at 384 k-points): 16 s on 16 vCPUs (AMD EPYC).", "Together these used 28 vCPU-minutes."]}}